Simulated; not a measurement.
{"formula": "As2I4", "space_group": "P-1", "property": "band gap", "method": {"name": "HSE06, without phonons or spin–orbit coupling, but for the values that name the coupling", "program": "dft", "known_error": ""}, "notes": ["HSE06's band edges were sought on its k-mesh, at points where the ground state's bands lie at or near their edges, and where its own levels pointed to a narrower gap. So a place that symmetry doesn't fix is usually taken from those bands, and is only rough.", "The change that spin–orbit coupling makes to the gap is from HSE06 made self-consistent with it.", "Coordinates of k are in the reciprocal axes of the conventional cell."], "structure": {"cell": {"a": 4.522, "b": 7.053, "c": 7.546, "alpha": 80.98, "beta": 73.52, "gamma": 86.46}, "sites": [["As", "2i", 0.1061, 0.1652, 0.4561], ["I", "2i", 0.0828, 0.7721, 0.8416], ["I", "2i", 0.3439, 0.6966, 0.2968]], "relaxed_in": "r²SCAN+rVV10", "starting_structure": "a calculated one, made by putting other elements into a structure from the Materials Project or the Crystallography Open Database and relaxing it with the learned potential PET-OMat"}, "values": {"band_gap_eV": 2.04, "gap_type": "indirect", "valence_top_at": "zone-boundary point k = (0.5, 0, 0.5)", "conduction_bottom_at": "near k = (0.2, −0.24, 0.07)", "least_direct_gap_eV": 2.34, "least_direct_gap_at": "near k = (0.31, −0.16, 0.22)", "band_gap_with_spin_orbit_eV": 1.98, "least_direct_gap_with_spin_orbit_eV": 2.26}, "ground_state": {"method": "r²SCAN+rVV10", "program": "dft", "energy_above_hull_meV_per_atom": 15, "band_gap_eV": 1.5, "band_gap_with_spin_orbit_eV": 1.45, "magnetic_order": "none"}, "run_times": {"this_property": ["HSE06 single point with band energies, 2 runs (6 atoms): 12 s (16 k-points, bands at 3 k-points) and 33 s (72 k-points, bands at 8 k-points) on 16 vCPUs (Intel Xeon).", "HSE06+SOC single point with band energies (6 atoms, 16 k-points, bands at 3 k-points): 70 s on 16 vCPUs (Intel Xeon).", "Together these used 31 vCPU-minutes."]}}